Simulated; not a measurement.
{"formula": "SrCu3Fe4O12", "space_group": "Im-3", "property": "altermagnetism and spin splitting", "method": {"name": "r²SCAN+U (U = 2.5 eV on Fe)", "program": "dft", "known_error": "Its classing of a given order agreed with a second analysis for all 137 antiferromagnets in our tests, so it is as sure as the calculated order and structure."}, "notes": ["The remaining notes are on the crystal's structure and ground state.", "r²SCAN binds monovalent Cu in oxides too weakly against divalent Cu and the metal, by about 0.1 eV for each Cu atom in our test against measurement. So it makes Cu₂O unstable against CuO and Cu, though the real one is stable.", "r²SCAN+U can choose the wrong magnetic order, or give one to a crystal that really has none."], "caution": "Some of these results are doubtful; see the notes after them.", "values": {"is_altermagnet": false, "largest_spin_moment_within_a_sphere_μB": 3.85, "best_other_order_less_best_altermagnet_meV_per_magnetic_atom": -2.5}, "structure": {"cell": {"a": 7.387}, "sites": [["Sr", "2a", 0, 0, 0], ["Cu", "6b", 0, 0.5, 0.5], ["Fe", "8c", 0.25, 0.25, 0.25], ["O", "24g", 0, 0.1705, 0.3161]], "relaxed_in": "r²SCAN+U (U = 2.5 eV on Fe)", "starting_structure": "a calculated one from the Materials Project"}, "ground_state": {"method": "r²SCAN+U", "program": "dft", "energy_above_hull_meV_per_atom": 38, "magnetic_order": "antiferromagnetic"}, "notes_on_the_results": {"notes": ["In the calculated order, spins are opposed in 1/3 of the Fe–Fe pairs at 3.69 Å and in 2/3 at 5.22 Å. The real crystal's pattern can be another.", "It isn't an altermagnet, since a translation takes one spin's atoms to the other's, which makes the two spins' bands the same at every k-point. Of the orders that were searched, the best altermagnet lies within 4 meV per Fe of it, which is too close to rank. That compares the best order of each sort on the structure and k-points of the search's rougher runs, and so leaves out what each gains by relaxing.", "The remaining notes are on the crystal's structure and ground state.", "In its magnetic order, a distortion strains the crystal by up to 0.5%, which is averaged out in the structure that is given.", "The crystal comes out as a metal with its U, which suits insulators: a U favours moments, and an order of charges or orbitals that would open a gap can be missed."]}}